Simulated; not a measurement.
{"formula": "Rb3TbAc2Se6", "space_group": "C2/m", "property": "band gap", "method": {"name": "HSE06, without phonons or spin–orbit coupling, but for the values that name the coupling", "program": "our DFT code", "known_error": "In our tests on six semiconductors with 4f electrons in the core, HSE06's gap was narrower than the measured one, mostly an edge of absorption, by 0.35 eV on average and by up to 0.6."}, "notes": ["Real 4f levels can lie within the gap, and absorb light below it.", "Coordinates of k are in the reciprocal axes of the conventional cell.", "The remaining notes are on the crystal's structure and ground state.", "Tb is calculated as trivalent, with its 4f electrons held in the core, so their moment and levels are left out. Its PAW file is pslibrary's, regenerated with an added f projector that was set by agreement with VASP.", "The ground state's values with spin–orbit coupling are our DFT code's without it, plus the changes that VASP finds in r²SCAN, since our DFT code can't add it with our PAW files that hold 4f electrons in the core."], "caution": "The crystal's structure or ground state is in some doubt; see the notes after the results.", "structure": {"cell": {"a": 7.722, "b": 13.374, "c": 8.321, "beta": 108.06}, "sites": [["Rb", "2a", 0, 0, 0], ["Rb", "4g", 0, 0.331, 0], ["Tb", "2d", 0, 0.5, 0.5], ["Ac", "4h", 0, 0.1663, 0.5], ["Se", "4i", 0.2545, 0, 0.7065], ["Se", "8j", 0.226, 0.3425, 0.7059]], "relaxed_in": "r²SCAN+rVV10", "starting_structure": "a calculated one from the Alexandria database"}, "values": {"band_gap_eV": 3.11, "gap_type": "indirect", "valence_top_at": "Γ", "conduction_bottom_at": "zone-boundary point k = (0, 1, 0)", "least_direct_gap_eV": 3.34, "least_direct_gap_at": "zone-boundary point k = (0.5, 0.5, −0.5)", "band_gap_with_spin_orbit_eV": 2.94, "least_direct_gap_with_spin_orbit_eV": 3.25}, "ground_state": {"method": "r²SCAN+rVV10", "program": "our DFT code", "energy_above_hull_meV_per_atom": 13, "band_gap_eV": 2.63, "band_gap_with_spin_orbit_eV": 2.46, "magnetic_order_without_4f_moments": "none"}, "notes_on_the_results": {"notes": ["The gap with spin–orbit coupling is HSE06's, less the 0.17 eV that the coupling takes from the gap in VASP's r²SCAN on this structure. That is only an estimate, and may be too wide, since VASP's band edges weren't searched for. The least direct gap with it is estimated in the same way. The coupling can't be added in our DFT code, since our PAW files with 4f electrons in the core are only scalar-relativistic.", "The remaining notes are on the crystal's structure and ground state.", "The ground state's band edges weren't searched for again with spin–orbit coupling, so its gap with that may be too wide."]}, "run_times": {"this_property": ["Our DFT code, HSE06 single point with band energies (12 atoms, 3×3×3 k-mesh, bands at 6 k-points): 4.6 min on 32 vCPUs (Intel Xeon)."]}}